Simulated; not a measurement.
{"formula": "Ca6Si2Bi", "space_group": "Immm", "property": "relaxed structure and formation energy", "method": {"name": "r²SCAN", "program": "dft", "known_error": "On alloys and other crystals with few anions or none in our tests, it missed measured formation enthalpies by 0.05 eV per atom and volumes by 1.5% on average. Its competing phases and elements may have used any of our builds. Put on one zero, their energies agreed within 0.13 meV per atom in nine of ten, but about one magnetic run in fifty ended in another state."}, "notes": ["A learned potential took the relaxation's first steps, and DFT finished it. No distortion of lower symmetry was looked for, except any that an order of spins or orbitals brings, so the crystal may be unstable against one.", "The values with spin–orbit coupling rest on a further run, with no atom moved. All the others leave it out.", "The hull is built from a list of measured and predicted phases of these elements, in the same method. Most of those were relaxed by a learned potential and then loosely by DFT, which in a few left the potential's cell as it was.", "Without spin–orbit coupling, which lowers free atoms of Tl, Pb, Bi and Po, the cohesive energy is too high.", "The states at the Fermi level are averaged over about 0.1 eV.", "A label such as Ca1 counts that element's sites, in the structure's order.", "The formation energy is relative to fcc Ca, diamond Si and rhombohedral Bi.", "Our list of phases has no other structure of this formula, so none was compared."], "structure": {"cell": {"a": 9.709, "b": 10.281, "c": 10.791}, "sites": [["Ca", "8l", 0, 0.2806, 0.2323], ["Ca", "8m", 0.2017, 0, 0.1796], ["Ca", "8n", 0.2757, 0.3113, 0], ["Si", "4g", 0, 0.1202, 0], ["Si", "4i", 0, 0, 0.3899], ["Bi", "2b", 0, 0.5, 0.5], ["Bi", "2d", 0.5, 0, 0.5]], "relaxed_in": "r²SCAN", "before_relaxation": {"source": "a calculated one from the Alexandria database", "space_group": "Immm", "cell": {"a": 9.73, "b": 10.281, "c": 10.817}, "sites": [["Ca", "8l", 0, 0.281, 0.2326], ["Ca", "8m", 0.2017, 0, 0.1806], ["Ca", "8n", 0.2768, 0.3106, 0], ["Si", "4g", 0, 0.121, 0], ["Si", "4i", 0, 0, 0.3895], ["Bi", "2b", 0, 0.5, 0.5], ["Bi", "2d", 0.5, 0, 0.5]]}}, "values": {"formation_energy_eV_per_atom": -0.596, "energy_above_hull_meV_per_atom": 78, "cohesive_energy_eV_per_atom": 3.28, "band_gap_eV": 0.0, "states_at_fermi_level_per_eV_per_atom": 0.36, "unenhanced_sommerfeld_coefficient_mJ_per_K2_per_mol_of_atoms": 0.86, "density_g_per_cm3": 3.12, "volume_Å3_per_atom": 29.92, "magnetic_order": "none", "formation_energy_with_spin_orbit_eV_per_atom": -0.586, "band_gap_with_spin_orbit_eV": 0.0, "states_at_fermi_level_with_spin_orbit_per_eV_per_atom": 0.37, "dimensions_of_bonding": 3, "is_polar": false, "nearest_neighbours_Å": {"Si–Si": 2.38, "Ca–Si": 3.0, "Ca–Bi": 3.31}, "neighbours": {"Ca1": "2 Si at 3.00 and 3.35 Å, 2 Bi at 3.37 and 3.67 Å and 8 Ca at 3.53 to 3.79 Å", "Ca2": "3 Si (1 at 3.00 and 2 at 3.02 Å), 1 Bi at 3.49 Å and 10 Ca at 3.53 to 3.97 Å", "Ca3": "3 Si (2 at 3.15 and 1 at 3.32 Å), 2 Bi at 3.31 and 3.87 Å and 9 Ca at 3.68 to 3.97 Å", "Si1 and Si2": "1 Si at 2.38 to 2.47 Å and 8 Ca at 3.00 to 3.35 Å", "Bi1": "12 Ca (4 at 3.49, 4 at 3.67 and 4 at 3.87 Å) [icosahedron]", "Bi2": "8 Ca (4 at 3.31 and 4 at 3.37 Å) [cube]"}, "shortest_distances_of_other_pairs_Å": {"Si–Bi": 3.9}, "lowest_mixture_of_other_formulas": [{"formula": "Ca2Si", "space_group": "Pnma", "share_of_atoms": 0.667, "formation_energy_eV_per_atom": -0.544, "structure_is_from": "the Materials Project"}, {"formula": "Ca2Bi", "space_group": "I4/mmm", "share_of_atoms": 0.333, "formation_energy_eV_per_atom": -0.932, "structure_is_from": "the Materials Project"}], "energy_above_that_mixture_meV_per_atom": 78}, "notes_on_the_results": {"notes": ["No lower state came from starting with parallel or opposed spins."]}, "run_times": {"relaxation_and_ground_state": ["The learned potential PET-MAD, first guess at the structure, which DFT may not use (18 atoms): 12 s on 4 vCPUs (AMD EPYC).", "r²SCAN single point, 2 runs (18 atoms): 15 s (72 k-points, light settings) and 42 s (3×3×3 k-mesh, spin-polarised) on 4 vCPUs (Intel Xeon).", "r²SCAN single point, 8 runs (18 atoms): from 7 s to 58 s (both of those: 72 k-points, spin-polarised, light settings) on 16 vCPUs, summing to 2.6 min.", "r²SCAN relaxation (18 atoms, 72 k-points, 5 steps): 17 s on 16 vCPUs (Intel Xeon).", "r²SCAN single point with band energies (18 atoms, 96 k-points, bands at 90 k-points): 32 s on 16 vCPUs (Intel Xeon).", "r²SCAN single point with density of states (18 atoms, 32 k-points, 256-point k-mesh for the density of states): 9 s on 16 vCPUs (AMD EPYC).", "r²SCAN+SOC single point with density of states (18 atoms, 32 k-points, 256-point k-mesh for the density of states): 75 s on 16 vCPUs (Intel Xeon).", "Together these used 82 vCPU-minutes."]}}